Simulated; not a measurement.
{"formula": "CrNiGe", "space_group": "P-62m", "property": "magnetocrystalline anisotropy and orbital moments", "method": {"name": "r²SCAN with spin–orbit coupling, in the projected form, by second variation, summed by tetrahedra, without the spins' canting", "program": "dft", "known_error": "On 20 ferromagnetic metals in our tests, given their measured structures and orders, it had the measured easy direction for 16 and the anisotropy constant within a factor of two for 10, but another order can reverse its sign. r²SCAN has no unique form for spins that can tilt. On 60 random magnets with small cells, in the DFT code but with smearing, older PAW data and coarser k-meshes, the spin–orbit part in its multicollinear form, which we trust less, differed from the projected form's by a median of 21%, and had the other sign for 6."}, "notes": ["These values belong to the calculated collinear order, which may well not be the real one, and another order would have others.", "The anisotropy is for 0 K, and includes the dipolar energy. We haven't tested the orbital moments against measurements.", "An element's sites are numbered as they come in the structure.", "The remaining notes are on the crystal's structure and ground state.", "r²SCAN can give a metal moments that are too large, or that the real one lacks, and can choose the wrong order.", "r²SCAN's large moments on Cr made several metals' volumes over 5% too large in our tests."], "caution": "The crystal's structure or ground state is in some doubt; see the notes after the results.", "values": {"anisotropy_constant_MJ_per_m3": 0.12, "anisotropy_energy_meV_per_magnetic_atom": 0.031, "easy_axis": "c", "hard_axis": "[0.41 1 0]", "direction_is_clear_of_the_k_point_error": true, "orbital_moments_μB": {"spins along c": {"Cr": -0.008, "Ni": 0.01}, "spins along [1 0.11 0]": {"Cr": -0.009, "Ni": 0.005}}}, "structure": {"cell": {"a": 6.103, "c": 3.724}, "sites": [["Cr", "3f", 0.423, 0, 0], ["Ni", "3g", 0.7554, 0, 0.5], ["Ge", "1a", 0, 0, 0], ["Ge", "2d", "1/3", "2/3", 0.5]], "relaxed_in": "r²SCAN", "starting_structure": "a calculated one from the Open Quantum Materials Database"}, "ground_state": {"method": "r²SCAN", "program": "dft", "energy_above_hull_meV_per_atom": 0, "magnetic_order": "antiferromagnetic"}, "notes_on_the_results": {"notes": ["In the calculated order, spins are opposed in 1/3 of the Cr–Cr pairs at 3.16 Å and in none at 3.72 Å. The real crystal's pattern can be another.", "Spin–orbit coupling is added to the collinear state by second variation. In r²SCAN the spin moments within atomic spheres are Cr ±3.21, ±3.18 and ±3.14; Ni ±0.31, ±0.07 and ±0.03; Ge2 ±0.12 and ±0.04 μB. The magnetic atoms are taken to be those of Cr.", "The easiest direction is c. Spins along [1 0.11 0] cost 0.0311 meV per magnetic atom more, and along [0.41 1 0], the hardest, 0.1168. The barrier between the first two is K = 0.124 MJ/m³, to within about 0.011 from the k-points and how they are summed. The order has less symmetry than the crystal, and this is for the domain whose spins are reversed by the shortest step along [110] and kept by that along a.", "In meV per magnetic atom, the energy along [1 0.11 0] less that along c is made of +0.0286 from spin–orbit coupling in second variation with smearing, +0.0055 from removing the smearing and −0.0031 from the dipolar fields between the atoms (without a sample's shape). Half the change in each element's spin–orbit energy is Cr −0.0303, Ni +0.0292, Ge +0.0271. That splits what two elements cause together equally between them, and would add up to the first part if second order were exact.", "Orbital moments are means over a site's atoms, projected on orthogonalised (Löwdin) atomic orbitals, in second variation, and positive where parallel to the atom's spin.", "The dipolar part is summed over the spin density of the run without spin–orbit coupling. It leaves out each atom's field on itself, taking an atom to be all the points that lie nearest to it. With touching spheres as the atoms, it would be −0.0051 meV per magnetic atom, in place of −0.0031.", "In its projected form, r²SCAN sees the spin density only along the direction that is being tested, so a tilt of the spins away from that direction has no exchange field. Symmetry lets the spins cant when they lie along some of these directions. The projected form leaves out the energy of that canting, which can exceed the whole anisotropy, and reverse its sign.", "The finest k-mesh has 1,296 points. The directions' energies are summed on it by tetrahedra, which have no smearing but converge more slowly with the k-mesh. The density, the spin and orbital moments and the elements' shares have a Gaussian smearing of 0.1 eV. The PAW data and the cutoff, of 528 eV, are the defaults of the DFT code.", "The remaining notes are on the crystal's structure and ground state.", "A non-collinear magnetic order, of which none was calculated, is likely to be lower.", "In its magnetic order, a distortion strains the crystal by up to 0.7% and shifts atoms by up to 0.06 Å, which is averaged out in the structure that is given."]}, "run_times": {"this_property": ["r²SCAN single point (18 atoms, 162 k-points, spin-polarised): 72 s on 8 vCPUs (Intel Xeon).", "NumPy and SciPy, dipolar sum over the spin density: 11 s on 8 vCPUs (Intel Xeon).", "r²SCAN single point with force-theorem magnetic anisotropy, continued from the converged state (18 atoms, 162 k-points, 1,296-point k-mesh for the non-self-consistent bands, spin-polarised): 35 min on 8 vCPUs (Intel Xeon).", "Together these used 4.8 vCPU-hours."]}}